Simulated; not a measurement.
{"formula": "Ni8Al2Sb", "space_group": "C2/m", "property": "relaxed structure and formation energy", "method": {"name": "r²SCAN", "program": "dft", "known_error": "On alloys and other crystals with few anions or none in our tests, it missed measured formation enthalpies by 0.05 eV per atom and volumes by 1.5% on average. Its competing phases and elements may have used any of our builds. Put on one zero, their energies agreed within 0.13 meV per atom in nine of ten, but about one magnetic run in fifty ended in another state."}, "notes": ["A learned potential took the relaxation's first steps, and DFT finished it. No distortion of lower symmetry was looked for, except any that an order of spins or orbitals brings, so the crystal may be unstable against one.", "The values with spin–orbit coupling rest on a further run, with no atom moved. All the others leave it out.", "The hull is built from a list of measured and predicted phases of these elements, in the same method. Most of those were relaxed by a learned potential and then loosely by DFT, which in a few left the potential's cell as it was.", "In our tests the cohesive energies of 22 transition metals missed by 0.4 eV per atom on average, and a compound carries its elements' errors in proportion.", "The states at the Fermi level are averaged over about 0.1 eV.", "A label such as Ni1 counts that element's sites, in the structure's order.", "The formation energy is relative to ferromagnetic fcc Ni, fcc Al and rhombohedral Sb.", "Our list of phases has no other structure of this formula, so none was compared."], "structure": {"cell": {"a": 12.821, "b": 3.672, "c": 5.674, "beta": 105.78}, "sites": [["Ni", "4i", 0.0942, 0, 0.4658], ["Ni", "4i", 0.1822, 0, 0.9153], ["Ni", "4i", 0.3527, 0, 0.7983], ["Ni", "4i", 0.458, 0, 0.2824], ["Al", "4i", 0.2796, 0, 0.3473], ["Sb", "2a", 0, 0, 0]], "relaxed_in": "r²SCAN", "before_relaxation": {"source": "a calculated one from the Alexandria database", "space_group": "C2/m", "cell": {"a": 12.954, "b": 3.713, "c": 5.749, "beta": 106.06}, "sites": [["Ni", "4i", 0.0946, 0, 0.466], ["Ni", "4i", 0.1819, 0, 0.9159], ["Ni", "4i", 0.3518, 0, 0.7966], ["Ni", "4i", 0.4582, 0, 0.2814], ["Al", "4i", 0.28, 0, 0.3468], ["Sb", "2a", 0, 0, 0]]}}, "values": {"formation_energy_eV_per_atom": -0.273, "energy_above_hull_meV_per_atom": 82, "cohesive_energy_eV_per_atom": 4.54, "band_gap_eV": 0.0, "states_at_fermi_level_per_eV_per_atom": 0.79, "unenhanced_sommerfeld_coefficient_mJ_per_K2_per_mol_of_atoms": 1.87, "density_g_per_cm3": 8.34, "volume_Å3_per_atom": 11.69, "magnetic_order": "none", "formation_energy_with_spin_orbit_eV_per_atom": -0.272, "band_gap_with_spin_orbit_eV": 0.0, "states_at_fermi_level_with_spin_orbit_per_eV_per_atom": 0.8, "dimensions_of_bonding": 3, "is_polar": false, "nearest_neighbours_Å": {"Ni–Al": 2.41, "Ni–Ni": 2.41, "Ni–Sb": 2.51}, "neighbours": {"Ni1": "3 Al (2 at 2.49 and 1 at 2.64 Å), 8 Ni at 2.49 to 2.58 Å and 1 Sb at 2.59 Å [cuboctahedron]", "Ni2": "3 Al (1 at 2.43 and 2 at 2.50 Å), 8 Ni at 2.45 to 2.60 Å and 1 Sb at 2.51 Å [cuboctahedron]", "Ni3": "7 Ni at 2.45 to 2.71 Å, 3 Al (1 at 2.47 and 2 at 2.48 Å) and 2 Sb at 2.66 Å [cuboctahedron]", "Ni4": "9 Ni at 2.41 to 2.71 Å, 1 Al at 2.41 Å and 2 Sb at 2.59 Å [cuboctahedron]", "Al": "10 Ni at 2.41 to 2.64 Å and 2 Al at 2.77 Å [cuboctahedron]", "Sb": "12 Ni (2 at 2.51, 6 at 2.59 and 4 at 2.66 Å) [cuboctahedron]"}, "shortest_distances_of_other_pairs_Å": {"Al–Sb": 3.59, "Sb–Sb": 3.67}, "lowest_mixture_of_other_formulas": [{"formula": "Ni3Al", "space_group": "Pm-3m", "share_of_atoms": 0.727, "formation_energy_eV_per_atom": -0.424, "structure_is_from": "the Materials Project"}, {"formula": "NiSb", "space_group": "P6_3/mmc", "share_of_atoms": 0.182, "formation_energy_eV_per_atom": -0.255, "structure_is_from": "the Materials Project"}, {"formula": "Ni", "share_of_atoms": 0.091}], "energy_above_that_mixture_meV_per_atom": 82}, "notes_on_the_results": {"notes": ["No lower state came from starting with parallel or opposed spins."]}, "run_times": {"relaxation_and_ground_state": ["The learned potential PET-OMat, first guess at the structure, which DFT may not use (11 atoms): 14 s on 4 vCPUs (AMD EPYC).", "r²SCAN single point, 2 runs (11 atoms): 18 s (72 k-points, spin-polarised) and 18 s (240 k-points, light settings) on 4 vCPUs.", "r²SCAN single point, 18 runs (11 atoms): from 9 s to 27 s (both of those: 240 k-points, spin-polarised, light settings) on 16 vCPUs, summing to 4.4 min.", "r²SCAN relaxation (11 atoms, 336 k-points, 5 steps): 20 s on 16 vCPUs (Intel Xeon).", "r²SCAN single point with band energies (11 atoms, 392 k-points, bands at 501 k-points): 47 s on 16 vCPUs (Intel Xeon).", "r²SCAN single point with density of states (11 atoms, 196 k-points, 1,568-point k-mesh for the density of states): 13 s on 16 vCPUs (AMD EPYC).", "r²SCAN+SOC single point with density of states (11 atoms, 196 k-points, 1,568-point k-mesh for the density of states): 46 s on 16 vCPUs (AMD EPYC).", "Together these used 1.8 vCPU-hours."]}}